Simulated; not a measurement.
{"formula": "TaB2", "space_group": "P6/mmm", "property": "relaxed structure and ground state", "method": {"name": "BEEF-vdW", "program": "VASP 6.6.1", "in_general": "The crystal is relaxed with density functional theory in VASP, a plane-wave PAW code, using BEEF-vdW, a nonlocal van der Waals functional that was trained on molecules, solids and surfaces, with spin. DFT starts from a learned potential's guess (PET-MAD or PET-OMat) where that lies near the starting structure, and from the starting structure too where the guess goes far. A few collinear magnetic orders are tried wherever a moment survives, and the relaxation keeps the starting symmetry unless such an order lowers it. All this is at 0 K, for perfectly ordered crystals, without zero-point energy, spin–orbit coupling or a Hubbard U. VASP gives the energies, forces and stresses, and our own optimiser moves the atoms and the cell, with the stress corrected for the finite cutoff."}, "structure": {"cell": {"a": 3.1, "c": 3.326}, "sites": [["Ta", "1a", 0, 0, 0], ["B", "2d", "1/3", "2/3", 0.5]], "relaxed_in": "BEEF-vdW", "starting_structure": "a measured one from the Crystallography Open Database", "before_relaxation": {"space_group": "P6/mmm", "cell": {"a": 3.098, "c": 3.24}, "sites": [["Ta", "1a", 0, 0, 0], ["B", "2d", "1/3", "2/3", 0.5]]}}, "values": {"volume_Å3_per_atom": 9.22, "density_g_per_cm3": 12.16, "formation_energy_eV_per_atom": -0.653, "band_gap_eV": 0.0, "magnetic_order": "none"}, "measured": ["Measured at an unlisted temperature: a = 3.098 Å and c = 3.240 Å (Rieger et al., Monatshefte für Chemie - Chemical Monthly, 1965; COD 1510838). The relaxed volume is 2.8% larger."], "notes_on_the_results": {"notes": ["Relaxed TaB₂: space group P6/mmm, 3 atoms in the primitive cell, 9.22 Å³ per atom, 12.16 g/cm³", "Neighbours: Ta has 12 B at 2.44 Å and 8 Ta (6 at 3.10 and 2 at 3.33 Å). B has 3 B at 1.79 Å and 6 Ta at 2.44 Å.", "Formation energy: −0.653 eV per atom, from bcc Ta (space group Im-3m) and α-rhombohedral B (space group R-3m).", "Magnetism: no moments. No lower state came from starting with parallel spins.", "Band gap (BEEF-vdW): none, so it is a metal. The density of states at the Fermi level, averaged over about 0.1 eV, is 0.34 per eV per atom."]}, "run_times": {"this_calculation": ["VASP, BEEF-vdW single point, 3 runs (3 atoms, light settings): from 14 s (6×6×6 k-mesh, spin-polarised) to 21 s (10×10×10 k-mesh, spin-polarised) on 16 vCPUs, summing to 51 s.", "The learned potential PET-OMat, finite-difference Hessian to precondition DFT's relaxation, 2 runs (3 atoms): 8 s each on 4 vCPUs (AMD EPYC).", "VASP, BEEF-vdW relaxation, 2 runs (3 atoms, 3 steps): 35 s (900 k-points) and 81 s (4,624 k-points) on 16 vCPUs (AMD EPYC).", "VASP, BEEF-vdW single point with band energies (3 atoms, 2,028 k-points, bands at 317 k-points): 31 s on 16 vCPUs (AMD EPYC).", "Together these used 54 vCPU-minutes."]}}